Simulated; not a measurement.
{"formula": "Sc2Pd2Bi", "space_group": "P4/mbm", "property": "orbital make-up of the electronic states", "method": {"name": "r²SCAN, with Löwdin's projections of the states", "program": "our DFT code", "known_error": "In our tests on 61 crystals, our DFT code and VASP agreed within 0.05 eV on a centre and 1 point on a share nine times in ten, but another choice of orbitals often changes a share by 10 to 60% of itself, and typically moves a centre by 0.1 eV, or by 0.3 for an early metal's d and 0.7 for a metal's p."}, "notes": ["Our DFT code projects the states on free atoms' orbitals, made orthogonal by Löwdin's method, and our own script averages over energy, so counts and shares are approximate.", "A shell's centre is the mean energy of the middle 80% of its filled states, over all its element's atoms, and its marks are the means around their 10% and 90% points. Its count includes its share of the bonds, so a formally empty shell has one too.", "Energies are from the Fermi level, and states are counted down to −12 eV, or −17 for Sc 3d, Bi 6s and Bi 6p. A shell may have gaps between its marks, so its centre is a mean and needn't be a level. Weight in a distant band can pull a mark far out, and the centre too.", "Densities of states are of both spins, and are converged to about 5%, except beside narrow peaks and in dips. Those at the Fermi level are averaged over about 0.1 eV, so beside a steep edge they take in its tail.", "The rest of the states lies in shells that aren't named, such as most elements' outer s, or in no orbital, as between the atoms. Most metals' empty p shells aren't projected on, so their neighbours' counts and shares take in part of that weight.", "The d shell of Sc is wide enough to take in part of the neighbours' states, so its weight in the filled states and at the Fermi level can be too high.", "These states are calculated without spin–orbit coupling, which would split Bi 6p."], "structure": {"cell": {"a": 7.65, "c": 3.381}, "sites": [["Sc", "4g", 0.1644, 0.6644, 0], ["Pd", "4h", 0.3724, 0.8724, 0.5], ["Bi", "2b", 0, 0, 0.5]], "relaxed_in": "r²SCAN", "starting_structure": "a calculated one from the Open Quantum Materials Database"}, "values": {"filled_shells": {"Sc 3d": {"electrons_per_atom": 1.8, "centre_eV": -2.34, "lower_mark_eV": -4.8, "upper_mark_eV": -0.3}, "Pd 4d": {"electrons_per_atom": 9.3, "centre_eV": -3.58, "lower_mark_eV": -4.6, "upper_mark_eV": -2.3}, "Bi 6s": {"electrons_per_atom": 1.8, "centre_eV": -11.4, "lower_mark_eV": -12.5, "upper_mark_eV": -5.7}, "Bi 6p": {"electrons_per_atom": 3.6, "centre_eV": -3.47, "lower_mark_eV": -5.5, "upper_mark_eV": -1.0}}, "states_at_the_fermi_level_per_eV_per_atom": 0.56, "mean_states_per_eV_per_atom_in_ranges_from_the_fermi_level": {"−1.5 to 0 eV": 0.44, "−0.3 to 0 eV": 0.51, "0 to 0.3 eV": 0.49, "0 to 1.5 eV": 0.76}, "shares_at_the_fermi_level_percent": {"Sc 3d": 55, "Bi 6p": 12, "Pd 4d": 8, "Bi 6s": 2, "the rest": 24}, "states_at_the_fermi_level_per_eV_per_atom_of_its_element": {"Sc 3d": 0.76, "Pd 4d": 0.12, "Bi 6s": 0.047, "Bi 6p": 0.32}}, "ground_state": {"method": "r²SCAN", "program": "our DFT code", "energy_above_hull_meV_per_atom": 91, "magnetic_order": "none"}, "notes_on_the_results": {"notes": ["Within 1.5 eV of the Fermi level the density of states, per eV and atom and averaged over about 0.1 eV, is highest (1.47) at the upper end of that range. Within 1.5 eV of the Fermi level it is lowest (0.29) at −0.75 eV."]}, "run_times": {"this_property": ["Our DFT code, r²SCAN single point with density of states (10 atoms, 275 k-points, 1,539-point k-mesh for the density of states): 19 s on 16 vCPUs (AMD EPYC)."]}}